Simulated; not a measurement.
{"formula": "Nd4Si3S12", "space_group": "R3c", "property": "orbital make-up of the electronic states", "method": {"name": "r²SCAN, with Löwdin's projections of the states", "program": "our DFT code", "known_error": "In our tests on 61 crystals, our DFT code and VASP agreed within 0.05 eV on a centre and 1 point on a share nine times in ten, but another choice of orbitals often changes a share by 10 to 60% of itself, and typically moves a centre by 0.1 eV, or by 0.3 for an early metal's d and 0.7 for a metal's p."}, "notes": ["Our DFT code projects the states on free atoms' orbitals, made orthogonal by Löwdin's method, and our own script averages over energy, so counts and shares are approximate.", "A shell's centre is the mean energy of the middle 80% of its filled states, over all its element's atoms, and its marks are the means around their 10% and 90% points. Its count includes its share of the bonds, so a formally empty shell has one too.", "Energies are from the valence-band top, and states are counted down to −17 eV. A shell may have gaps between its marks, so its centre is a mean and needn't be a level. Weight in a distant band can pull a mark far out, and the centre too.", "The shares of the highest filled and the lowest empty state are means over any states that are degenerate with them. Those within 0.3 eV can differ, since a flatter band nearby can outweigh that state.", "The rest of the states lies in shells that aren't named, such as most elements' outer s, or in no orbital, as between the atoms. Most metals' empty p shells aren't projected on, so their neighbours' counts and shares take in part of that weight.", "The d shell of Nd is wide enough to take in part of the neighbours' states, so its weight in the filled states can be too high.", "The remaining notes are on the crystal's structure and ground state.", "A real form can lie above another if it is made at high pressure or temperature. DFT can also misrank two forms, as r²SCAN puts rutile above anatase, and hcp Co above bcc.", "Nd is calculated as trivalent, with its 4f electrons held in the core, so their moment and levels are left out. Its PAW file is pslibrary's, regenerated with an added f projector that was set by agreement with VASP.", "The gap in r²SCAN is usually too narrow, but the 4f levels that are left out, above all Pr's and Tb's, can really lie inside a wide gap, and make the real one narrower still."], "structure": {"cell": {"a": 19.219, "c": 7.961}, "sites": [["Nd", "6a", 0, 0, 0], ["Nd", "18b", 0.0039, 0.2325, 0.2097], ["Si", "18b", 0.1476, 0.4674, 0.325], ["S", "18b", 0.0657, 0.3991, 0.5182], ["S", "18b", 0.0838, 0.2018, 0.5083], ["S", "18b", 0.1254, 0.0609, 0.7496], ["S", "18b", 0.1531, 0.3809, 0.1698]], "relaxed_in": "r²SCAN", "starting_structure": "a calculated one from the Materials Project"}, "values": {"filled_shells": {"Nd 5d": {"electrons_per_atom": 1.7, "centre_eV": null, "lower_mark_eV": null, "upper_mark_eV": -0.9}, "Si 3p": {"electrons_per_atom": 2.2, "centre_eV": null, "lower_mark_eV": null, "upper_mark_eV": -2.7}, "S 3p": {"electrons_per_atom": 4.7, "centre_eV": -2.24, "lower_mark_eV": -4.9, "upper_mark_eV": -0.5}}, "shares_within_0.3_eV_of_the_valence_band_top_percent": {"S 3p": 93, "Nd 5d": 3, "Si 3p": 1, "the rest": 3}, "shares_within_0.3_eV_of_the_conduction_band_bottom_percent": {"Nd 5d": 68, "S 3p": 10, "Si 3p": 7, "the rest": 16}, "shares_of_the_highest_filled_state_percent": {"S 3p": 95, "Nd 5d": 2, "Si 3p": 1, "the rest": 3}, "shares_of_the_lowest_empty_state_percent": {"Nd 5d": 68, "Si 3p": 9, "S 3p": 7, "the rest": 15}}, "ground_state": {"method": "r²SCAN", "program": "our DFT code", "energy_above_hull_meV_per_atom": 15, "magnetic_order_without_4f_moments": "none"}, "notes_on_the_results": {"notes": ["Part of Nd 5d lies far down, among the s bands, which pull its lower mark down to −11.0 eV, and can pull its centre too, which comes out at −3.19 eV, so neither is given as a value.", "Part of Si 3p lies far down, among the s bands, which pull its lower mark down to −12.3 eV, and can pull its centre too, which comes out at −6.77 eV, so neither is given as a value.", "The remaining notes are on the crystal's structure and ground state.", "The crystal lies 15 meV per atom above another structure of this formula, one built by analogy with a form of Gd₄Si₃S₁₂, in space group P2_1/c."]}, "run_times": {"this_property": ["Our DFT code, r²SCAN single point with density of states (38 atoms, 4×4×4 k-mesh, 8×8×8 k-mesh for the density of states): 4.2 min on 16 vCPUs (AMD EPYC)."]}}